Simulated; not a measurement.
{"formula": "Pm3SmO6", "space_group": "R-3", "property": "barrier to an ion's migration", "of": {"ion": "O", "charge": -2, "mechanism": "vacancy", "path": "the easiest"}, "method": {"name": "r²SCAN in a supercell, on paths from nudged elastic bands in the learned potential PET-OMat", "program": "Our DFT code, with UPET 0.3.1 and ASE 3.30 for the paths", "known_error": "For doubly charged ions in crystals without moments we have compared only four barriers with measurements, which plain r²SCAN missed by 0.1 to 0.3 eV, three of them too low."}, "notes": ["The barrier is the least energy, above the lowest form of one isolated vacancy, at which the hops that were found join into an endless path. The energy to make the vacancy, its binding to other defects, and zero-point motion are left out.", "The supercell has 60 atoms and repeats every 10.0 Å, with the crystal's lattice held. The vacancy is made by removing O²⁻, against a uniform background charge, so no polaron goes with it.", "The potential's own figures come from structures that the learned potential PET-OMat relaxed and DFT didn't. The potential was trained on PBE, and has no notion of charge.", "The limiting hop is that of DFT's path, and needn't be the one that sets the potential's own barrier.", "Within one search, any second potential only recalculates the energies, with no atom moved, and its figures aren't given here.", "An element's sites are numbered in the order in which the structure lists them.", "The search follows a limited number of forms and hops, and can miss a lower path.", "Fixed settings of the search for hops, unless a run says otherwise: BFGS relaxes the defect's forms to 0.015 eV/Å or for 150 steps, whichever comes first. Each hop is first relaxed halfway along, in up to 5 of the roomiest ways past the atoms in between. Only hops that may bear on a barrier, and a few more, get a band, by one of those ways. Another way gets one only if its middle lies below that band's top, so a lower way can be missed. A band starts with 5 to 9 images between its ends, and has springs of 1 eV/Å² and the improved tangent. FIRE moves it to 0.3 eV/Å or for 25 steps, and then, with its top image climbing and looser limits for the others, to 0.04 eV/Å or for 80 steps. A band that passes a resting place is split there. A top image that hasn't settled is then moved on its own, by BFGS. A hop is given up if its ends relax to other places, if over 0.12 eV/Å is left on its top image, or if an atom jumps over 2.2 Å between images. In a larger cell BFGS relaxes each form and saddle to 0.01 eV/Å or for 110 steps, with a saddle kept from moving along its unstable mode, or along its band if none is found. It counts as lost there if its fastest atom's distance to one of its 4 nearest neighbours changes by over 0.3 Å. Any band still running 120 minutes into the search is stopped, and so is any relaxation at 180 minutes.", "Fixed settings of the denser bands in PET-OMat: up to 12 hops that still have no saddle, and may decide the easiest path or the barrier that was asked for, get such bands from two starts, and keep the lower. Those have 7 to 35 images between their ends, whatever number the run has set, and springs of 5 eV/Å². FIRE moves them whole for up to 250 steps, and only then do their top images climb, by BFGS. They are given up 220 minutes into the search, and in this potential the search's other two limits on time are 180 minutes longer than usual.", "Fixed settings of DFT's correction of a hop: it takes up to 10 quasi-Newton steps, which start from the potential's force constants and move no atom over 0.2 Å. They end once the next is predicted to change the energy by under 0.02 eV, or 0.06 after the last that is allowed, and that change is added. A saddle whose first forces reach 0.15 eV/Å (rms) is also tested by a step off it, if any step is left.", "The remaining notes are on the crystal's structure and ground state.", "Pm and Sm are calculated as trivalent, with their 4f electrons held in the core, so those moments and levels are left out. Their PAW files are pslibrary's, regenerated with an added f projector that was set by agreement with VASP.", "Sm's empty 4f level may really lie below the conduction band, and narrow the gap.", "The gap in r²SCAN is usually too narrow, unless a real 4f level lies inside it."], "caution": "Some of these results are doubtful; see the notes after them.", "values": {"barrier_eV": 0.95, "path_crosses_the_crystal": "in the ab plane", "hops_calculated_in_DFT": [{"between": "O2 and O2", "length_Å": 3.5, "saddle_above_the_lowest_form_eV": 0.68}, {"between": "O2 and O2", "length_Å": 3.01, "direction": "along ⟨1 −2 0⟩", "saddle_above_the_lowest_form_eV": 0.81}, {"between": "O2 and O1", "length_Å": 2.94, "saddle_above_the_lowest_form_eV": 0.88}, {"between": "O1 and O1", "length_Å": 3.57, "direction": "in the ab plane", "saddle_above_the_lowest_form_eV": 0.95}, {"between": "O1 and O1", "length_Å": 3.04, "saddle_above_the_lowest_form_eV": 1.04}, {"between": "O2 and O1", "length_Å": 3.46, "direction": "along ⟨2 −1 2⟩", "saddle_above_the_lowest_form_eV": 1.15}, {"between": "O2 and O1", "length_Å": 3.62, "saddle_above_the_lowest_form_eV": 1.17}, {"between": "O1 and O1", "length_Å": 3.06, "saddle_above_the_lowest_form_eV": 1.17}, {"between": "O2 and O1", "length_Å": 3.76, "saddle_above_the_lowest_form_eV": 1.86}], "energy_above_the_lowest_form_eV": {"O2": 0.0, "O1": 0.19}, "neighbours_of_the_moving_ion": {"at_the_limiting_saddle": "1 Sm at 2.22 Å and 2 Pm at 2.41 to 2.70 Å", "nearest_other_atom_there": "O at 2.88 Å", "nearest_Sm_there_had_they_not_moved": "2.09 Å", "nearest_Sm_when_it_is_on_its_lattice_site": "1 at 2.34 Å"}, "by_the_learned_potential_alone": {"barrier_without_size_correction_eV": null, "energies_along_the_limiting_hop_without_size_correction_eV": [0.13, 0.46, 0.87, 1.15, 1.31, 1.24, 1.03, 0.53, 0.17], "limiting_hop_bows_by_Å": 0.7}}, "structure": {"cell": {"a": 9.952, "c": 11.689}, "sites": [["Pm", "18f", 0.0379, 0.2653, 0.2104], ["Sm", "3a", 0, 0, 0], ["Sm", "3b", 0, 0, 0.5], ["O", "18f", 0.0266, 0.2189, 0.4043], ["O", "18f", 0.028, 0.1868, 0.8699]], "relaxed_in": "r²SCAN", "starting_structure": "a calculated one from the Alexandria database"}, "ground_state": {"method": "r²SCAN", "program": "our DFT code", "energy_above_hull_meV_per_atom": 19, "magnetic_order_without_4f_moments": "none"}, "notes_on_the_results": {"notes": ["As the potential relaxes it in this supercell, without DFT, the vacancy is lowest at O2. It is 0.14 eV higher at O1.", "The barrier isn't corrected for the strain between the defect and its periodic copies, which is often worth 0.1 eV. The potential's correction, from a cell of 180 atoms (15.3 Å), wasn't applied, since the potential misses r²SCAN's energy for a form or saddle here by over 0.2 eV. With the larger cell's energies, the potential's own barrier would go from 1.42 to 0.88 eV. No elastic band was run there, and its forms and saddles were only relaxed again, so one of them may have turned into another. By a sum over point charges, the charge's interaction with its copies makes the barrier too high by about 1.0 eV divided by the static permittivity, which wasn't calculated.", "On the potential's vacancy and saddle, r²SCAN found forces of 0.57 eV/Å (rms). Relaxing them in r²SCAN moved atoms by up to 0.46 Å. That took 2 steps for the vacancy and 9 steps for the saddle.", "Of 13 candidate hops, the potential has a finished band for 10. With no correction for the cell's size, it has the limiting hop's top at 1.31 eV. The lowest hop that this calculation left to the potential is one from O2 to O1, of 3.71 Å, with its top at 1.97 eV. Those with no finished band include one from O2 to O1, of 3.94 Å, whose roughly relaxed middle lies at 2.06 eV.", "Joining hops into one network in all three directions takes 1.04 eV, by a calculation that rests partly on structures which only the potential relaxed.", "The potential's own barrier has no value, since the top of a hop that may decide the barrier changes from 1.44 to 0.88 eV between supercells of 60 and 180 atoms. Taken as they stand, its energies give 1.42 eV in this supercell.", "The remaining notes are on the crystal's structure and ground state.", "Another structure of this formula, one built by analogy in space group P1, lies 19 meV per atom below the crystal."]}, "run_times": {"this_property": ["The learned potential PET-OMat, relaxations and nudged elastic bands for a vacancy's hops, then single points of the smaller cell in MACE-MPA-0 (59 atoms, at least 10 paths, minima and saddles relaxed again with 179 atoms): 4.4 min on 16 vCPUs (AMD EPYC).", "The learned potential PET-OMat, finite-difference Hessian to precondition DFT's steps, 11 runs (59 atoms): 27 to 44 s each on 4 vCPUs (AMD EPYC), summing to 6.5 min.", "Our DFT code, r²SCAN single point, 64 runs (59 atoms, 1 k-point, charged cell): 16 to 59 s each on 4 vCPUs, summing to 37 min.", "Together these used 4.1 vCPU-hours."]}}